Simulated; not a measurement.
{"material": "amorphous Al₂Be₂O₅ on 4H-SiC", "family": "amorphous insulators on GaN and silicon carbide", "design": {"channel": "4H-SiC", "host": "Al", "guest": "Be", "share": 0.5, "nitrogen": 0}, "what": "one periodic stack of amorphous Al₂Be₂O₅ and 4H-SiC(0001), with two interfaces", "formula": "Al28Be28C120H24O82Si120", "method": "Quenched from the melt with the learned potential PET-MAD, and partly relaxed in r²SCAN with the channel's inner planes held. The barriers use this stack's line-up, HSE06 edges for the channel, and dielectric-dependent PBE0 edges for the vibrating glass. The channel is two mirrored halves, whose backs are capped with hydrogen and face each other across a gap.", "check_against_measurements": {"summary": "Barriers for holes were compared with 18 photoemission values from three groups, mostly of simple oxides on GaN. A change of insulator within one group's values was 0.63 eV off, against 1.03 eV for predicting no change, but among the metal oxides alone it was hardly better than predicting no change. Barriers for electrons failed the same check (1.6 eV off, no better than no change), and oxynitrides, the interface's own dipole and the other properties are unchecked.", "properties": {"barrier for holes": {"bar": "missed, with an error in a change of 0.63 eV, where 0.5 was allowed and predicting no change gives 1.03", "least_change_taken_as_resolved": "0.65 eV"}}, "failed": {"barrier for electrons": "an error in a change of 1.63 eV, against a bar of 0.50 and 1.60 for predicting no change"}}, "known_limit": "Against 12 measured cases on GaN and SiC, ten of this method's conduction edges were within about 0.8 eV, as often high as low. MgO's was about 3 eV too low, and that of an oxide of Al and Ti 1.5 eV too high. So a change in the barrier for electrons between insulators was no better than predicting none.", "caveats": ["By our own rule, a cell is partly crystallised if its cations' strongest Bragg peak is over half a perfect crystal's. Glassy ones have 0.15 to 0.4 of it, and some lie between.", "The hybrid's gaps of these glasses can miss those of real films by about 2 eV either way. Silica's is 9.9 eV against a measured 8.9 (Afanas'ev and Stesmans, 2000), and MgO's barriers on GaN are 2.3 eV for holes and 0.1 for electrons, against a measured 1.2 and 2.8 (Supardan and colleagues, 2019)."], "against_photoemission": "This very pair wasn't compared. In the check's Al₂O₃ on 4H-SiC, the insulator's conduction edge over the channel's valence edge is 0.82 eV below one group's measured value, and the barrier for holes is 0.71 eV above one group's measured value. In the check's Al₂Hf₂O₇ on 4H-SiC, the insulator's conduction edge over the channel's valence edge is 0.24 eV below one group's measured value, and the barrier for holes is 1.01 eV above one group's measured value. This design may miss by another amount.", "quench_ps": 14.1, "partly_crystallised": false, "strongest_bragg_peak_of_the_cations": 0.186, "barriers_ev": {"electrons": 1.317, "holes": 3.219}, "r2scan_gap_at_one_k_point_ev": 3.017, "largest_force_left_ev_angstrom": 0.042, "structure_from_learned_potential": {"lattice_angstrom": [[9.228, 5.328, 0.0], [-9.228, 5.328, 0.0], [0.0, 0.0, 44.324]], "sites_fractional": [["Si", 0.0023, 0.5033, 0.6163], ["Si", 0.1741, 0.8407, 0.6184], ["Si", 0.9976, 0.9997, 0.6195], ["Si", 0.1676, 0.3349, 0.6169], ["Si", 0.3315, 0.6662, 0.6195], ["Si", 0.3337, 0.17, 0.6172], ["Si", 0.5034, 0.5037, 0.6178], ["Si", 0.6679, 0.8388, 0.6205], ["Si", 0.5031, 0.0099, 0.6197], ["Si", 0.6705, 0.3364, 0.6161], ["Si", 0.8406, 0.6692, 0.618], ["Si", 0.8314, 0.1682, 0.6195], ["C", 0.1691, 0.6699, 0.6042], ["C", 0.337, 0.0054, 0.6037], ["C", 0.164, 0.1668, 0.6041], ["C", 0.3344, 0.5026, 0.6038], ["C", 0.4987, 0.8356, 0.6066], ["C", 0.5028, 0.3365, 0.6035], ["C", 0.6715, 0.672, 0.6057], ["C", 0.8331, 0.003, 0.6049], ["C", 0.6695, 0.1693, 0.6032], ["C", 0.8365, 0.503, 0.6027], ["C", 0.004, 0.837, 0.6046], ["C", 0.0002, 0.3338, 0.6046], ["Si", 0.1674, 0.6674, 0.5615], ["Si", 0.3343, 0.001, 0.5615], ["Si", 0.1656, 0.1663, 0.5615], ["Si", 0.3334, 0.5006, 0.5613], ["Si", 0.4996, 0.8338, 0.5626], ["Si", 0.5004, 0.3336, 0.5612], ["Si", 0.6677, 0.668, 0.5621], ["Si", 0.833, 0.0006, 0.562], ["Si", 0.6669, 0.1665, 0.5613], ["Si", 0.8338, 0.5006, 0.5607], ["Si", 0.0007, 0.8342, 0.5618], ["Si", 0.9995, 0.3327, 0.5614], ["C", 0.1667, 0.5, 0.5474], ["C", 0.3333, 0.8333, 0.5474], ["C", 0.1667, 1.0, 0.5474], ["C", 0.3333, 0.3333, 0.5474], ["C", 0.5, 0.6667, 0.5474], ["C", 0.5, 0.1667, 0.5474], ["C", 0.6667, 0.5, 0.5474], ["C", 0.8333, 0.8333, 0.5474], ["C", 0.6667, 1.0, 0.5474], ["C", 0.8333, 0.3333, 0.5474], ["C", 0.0, 0.6667, 0.5474], ["C", 0.0, 0.1667, 0.5474], ["Si", 0.1667, 0.5, 0.5047], ["Si", 0.3333, 0.8333, 0.5047], ["Si", 0.1667, 1.0, 0.5047], ["Si", 0.3333, 0.3333, 0.5047], ["Si", 0.5, 0.6667, 0.5047], ["Si", 0.5, 0.1667, 0.5047], ["Si", 0.6667, 0.5, 0.5047], ["Si", 0.8333, 0.8333, 0.5047], ["Si", 0.6667, 1.0, 0.5047], ["Si", 0.8333, 0.3333, 0.5047], ["Si", 0.0, 0.6667, 0.5047], ["Si", 0.0, 0.1667, 0.5047], ["C", 0.1667, 0.6667, 0.4904], ["C", 0.3333, 0.0, 0.4904], ["C", 0.1667, 0.1667, 0.4904], ["C", 0.3333, 0.5, 0.4904], ["C", 0.5, 0.8333, 0.4904], ["C", 0.5, 0.3333, 0.4904], ["C", 0.6667, 0.6667, 0.4904], ["C", 0.8333, 0.0, 0.4904], ["C", 0.6667, 0.1667, 0.4904], ["C", 0.8333, 0.5, 0.4904], ["C", 0.0, 0.8333, 0.4904], ["C", 0.0, 0.3333, 0.4904], ["Si", 0.1667, 0.6667, 0.4478], ["Si", 0.3333, 0.0, 0.4478], ["Si", 0.1667, 0.1667, 0.4478], ["Si", 0.3333, 0.5, 0.4478], ["Si", 0.5, 0.8333, 0.4478], ["Si", 0.5, 0.3333, 0.4478], ["Si", 0.6667, 0.6667, 0.4478], ["Si", 0.8333, 0.0, 0.4478], ["Si", 0.6667, 0.1667, 0.4478], ["Si", 0.8333, 0.5, 0.4478], ["Si", 0.0, 0.8333, 0.4478], ["Si", 0.0, 0.3333, 0.4478], ["C", 1.0, 0.5, 0.4338], ["C", 0.1667, 0.8333, 0.4338], ["C", 0.0, 0.0, 0.4338], ["C", 0.1667, 0.3333, 0.4338], ["C", 0.3333, 0.6667, 0.4338], ["C", 0.3333, 0.1667, 0.4338], ["C", 0.5, 0.5, 0.4338], ["C", 0.6667, 0.8333, 0.4338], ["C", 0.5, 1.0, 0.4338], ["C", 0.6667, 0.3333, 0.4338], ["C", 0.8333, 0.6667, 0.4338], ["C", 0.8333, 0.1667, 0.4338], ["Si", 1.0, 0.5, 0.391], ["Si", 0.1667, 0.8333, 0.391], ["Si", 0.0, 0.0, 0.391], ["Si", 0.1667, 0.3333, 0.391], ["Si", 0.3333, 0.6667, 0.391], ["Si", 0.3333, 0.1667, 0.391], ["Si", 0.5, 0.5, 0.391], ["Si", 0.6667, 0.8333, 0.391], ["Si", 0.5, 1.0, 0.391], ["Si", 0.6667, 0.3333, 0.391], ["Si", 0.8333, 0.6667, 0.391], ["Si", 0.8333, 0.1667, 0.391], ["C", 0.1667, 0.6667, 0.3768], ["C", 0.3333, 0.0, 0.3768], ["C", 0.1667, 0.1667, 0.3768], ["C", 0.3333, 0.5, 0.3768], ["C", 0.5, 0.8333, 0.3768], ["C", 0.5, 0.3333, 0.3768], ["C", 0.6667, 0.6667, 0.3768], ["C", 0.8333, 0.0, 0.3768], ["C", 0.6667, 0.1667, 0.3768], ["C", 0.8333, 0.5, 0.3768], ["C", 0.0, 0.8333, 0.3768], ["C", 0.0, 0.3333, 0.3768], ["H", 0.1667, 0.6667, 0.3527], ["H", 0.3333, 0.0, 0.3527], ["H", 0.1667, 0.1667, 0.3527], ["H", 0.3333, 0.5, 0.3527], ["H", 0.5, 0.8333, 0.3527], ["H", 0.5, 0.3333, 0.3527], ["H", 0.6667, 0.6667, 0.3527], ["H", 0.8333, 0.0, 0.3527], ["H", 0.6667, 0.1667, 0.3527], ["H", 0.8333, 0.5, 0.3527], ["H", 0.0, 0.8333, 0.3527], ["H", 0.0, 0.3333, 0.3527], ["Si", 0.0, 0.5058, 0.9997], ["Si", 0.1608, 0.8319, 0.9993], ["Si", 0.0009, 0.999, 0.0009], ["Si", 0.1656, 0.3315, 0.9987], ["Si", 0.3309, 0.6732, 0.9973], ["Si", 0.3353, 0.1742, 0.9986], ["Si", 0.5065, 0.5065, 0.9985], ["Si", 0.6648, 0.836, 0.9996], ["Si", 0.5047, 0.0152, 0.9996], ["Si", 0.6754, 0.3411, 0.0017], ["Si", 0.8333, 0.6704, 0.0006], ["Si", 0.8329, 0.165, 0.0016], ["C", 0.1666, 0.669, 0.0141], ["C", 0.3319, 0.0036, 0.0119], ["C", 0.1677, 0.1692, 0.0142], ["C", 0.3336, 0.5031, 0.0112], ["C", 0.4987, 0.8402, 0.0125], ["C", 0.504, 0.3377, 0.0135], ["C", 0.6672, 0.6717, 0.0143], ["C", 0.8333, 0.9996, 0.0147], ["C", 0.6707, 0.172, 0.0156], ["C", 0.837, 0.5061, 0.0151], ["C", 0.0001, 0.8343, 0.0154], ["C", 0.0008, 0.3361, 0.0127], ["Si", 0.1667, 0.6671, 0.0566], ["Si", 0.3329, 0.0005, 0.056], ["Si", 0.1672, 0.1674, 0.0567], ["Si", 0.3333, 0.5006, 0.0555], ["Si", 0.4993, 0.8344, 0.056], ["Si", 0.5005, 0.3342, 0.0564], ["Si", 0.6667, 0.6676, 0.0567], ["Si", 0.8331, 0.9993, 0.057], ["Si", 0.6671, 0.1672, 0.0575], ["Si", 0.8343, 0.5014, 0.0573], ["Si", 0.0001, 0.8333, 0.0572], ["Si", 0.0006, 0.3341, 0.0564], ["C", 0.1667, 0.5, 0.0709], ["C", 0.3333, 0.8333, 0.0709], ["C", 0.1667, 1.0, 0.0709], ["C", 0.3333, 0.3333, 0.0709], ["C", 0.5, 0.6667, 0.0709], ["C", 0.5, 0.1667, 0.0709], ["C", 0.6667, 0.5, 0.0709], ["C", 0.8333, 0.8333, 0.0709], ["C", 0.6667, 1.0, 0.0709], ["C", 0.8333, 0.3333, 0.0709], ["C", 0.0, 0.6667, 0.0709], ["C", 0.0, 0.1667, 0.0709], ["Si", 0.1667, 0.5, 0.1136], ["Si", 0.3333, 0.8333, 0.1136], ["Si", 0.1667, 1.0, 0.1136], ["Si", 0.3333, 0.3333, 0.1136], ["Si", 0.5, 0.6667, 0.1136], ["Si", 0.5, 0.1667, 0.1136], ["Si", 0.6667, 0.5, 0.1136], ["Si", 0.8333, 0.8333, 0.1136], ["Si", 0.6667, 1.0, 0.1136], ["Si", 0.8333, 0.3333, 0.1136], ["Si", 0.0, 0.6667, 0.1136], ["Si", 0.0, 0.1667, 0.1136], ["C", 0.1667, 0.6667, 0.1278], ["C", 0.3333, 0.0, 0.1278], ["C", 0.1667, 0.1667, 0.1278], ["C", 0.3333, 0.5, 0.1278], ["C", 0.5, 0.8333, 0.1278], ["C", 0.5, 0.3333, 0.1278], ["C", 0.6667, 0.6667, 0.1278], ["C", 0.8333, 0.0, 0.1278], ["C", 0.6667, 0.1667, 0.1278], ["C", 0.8333, 0.5, 0.1278], ["C", 0.0, 0.8333, 0.1278], ["C", 0.0, 0.3333, 0.1278], ["Si", 0.1667, 0.6667, 0.1704], ["Si", 0.3333, 0.0, 0.1704], ["Si", 0.1667, 0.1667, 0.1704], ["Si", 0.3333, 0.5, 0.1704], ["Si", 0.5, 0.8333, 0.1704], ["Si", 0.5, 0.3333, 0.1704], ["Si", 0.6667, 0.6667, 0.1704], ["Si", 0.8333, 0.0, 0.1704], ["Si", 0.6667, 0.1667, 0.1704], ["Si", 0.8333, 0.5, 0.1704], ["Si", 0.0, 0.8333, 0.1704], ["Si", 0.0, 0.3333, 0.1704], ["C", 1.0, 0.5, 0.1845], ["C", 0.1667, 0.8333, 0.1845], ["C", 0.0, 0.0, 0.1845], ["C", 0.1667, 0.3333, 0.1845], ["C", 0.3333, 0.6667, 0.1845], ["C", 0.3333, 0.1667, 0.1845], ["C", 0.5, 0.5, 0.1845], ["C", 0.6667, 0.8333, 0.1845], ["C", 0.5, 1.0, 0.1845], ["C", 0.6667, 0.3333, 0.1845], ["C", 0.8333, 0.6667, 0.1845], ["C", 0.8333, 0.1667, 0.1845], ["Si", 1.0, 0.5, 0.2272], ["Si", 0.1667, 0.8333, 0.2272], ["Si", 0.0, 0.0, 0.2272], ["Si", 0.1667, 0.3333, 0.2272], ["Si", 0.3333, 0.6667, 0.2272], ["Si", 0.3333, 0.1667, 0.2272], ["Si", 0.5, 0.5, 0.2272], ["Si", 0.6667, 0.8333, 0.2272], ["Si", 0.5, 1.0, 0.2272], ["Si", 0.6667, 0.3333, 0.2272], ["Si", 0.8333, 0.6667, 0.2272], ["Si", 0.8333, 0.1667, 0.2272], ["C", 0.1667, 0.6667, 0.2414], ["C", 0.3333, 0.0, 0.2414], ["C", 0.1667, 0.1667, 0.2414], ["C", 0.3333, 0.5, 0.2414], ["C", 0.5, 0.8333, 0.2414], ["C", 0.5, 0.3333, 0.2414], ["C", 0.6667, 0.6667, 0.2414], ["C", 0.8333, 0.0, 0.2414], ["C", 0.6667, 0.1667, 0.2414], ["C", 0.8333, 0.5, 0.2414], ["C", 0.0, 0.8333, 0.2414], ["C", 0.0, 0.3333, 0.2414], ["H", 0.1667, 0.6667, 0.2656], ["H", 0.3333, 0.0, 0.2656], ["H", 0.1667, 0.1667, 0.2656], ["H", 0.3333, 0.5, 0.2656], ["H", 0.5, 0.8333, 0.2656], ["H", 0.5, 0.3333, 0.2656], ["H", 0.6667, 0.6667, 0.2656], ["H", 0.8333, 0.0, 0.2656], ["H", 0.6667, 0.1667, 0.2656], ["H", 0.8333, 0.5, 0.2656], ["H", 0.0, 0.8333, 0.2656], ["H", 0.0, 0.3333, 0.2656], ["O", 0.3992, 0.504, 0.7601], ["O", 0.086, 0.8182, 0.7077], ["Al", 0.8461, 0.415, 0.934], ["O", 0.0915, 0.3084, 0.8753], ["Be", 0.006, 0.4833, 0.8379], ["Al", 0.8978, 0.9765, 0.8392], ["O", 0.9469, 0.3346, 0.9185], ["O", 0.4885, 0.4937, 0.6541], ["O", 0.0461, 0.7692, 0.8572], ["O", 0.1292, 0.8045, 0.9625], ["Al", 0.8295, 0.9259, 0.6802], ["Al", 0.8459, 0.9537, 0.9032], ["Al", 0.8699, 0.8233, 0.7763], ["O", 0.3238, 0.1844, 0.6533], ["O", 0.5262, 0.5209, 0.9624], ["Al", 0.8711, 0.4961, 0.78], ["O", 0.4871, 0.0607, 0.7482], ["Be", 0.27, 0.262, 0.944], ["Be", 0.2048, 0.4447, 0.8622], ["Al", 0.047, 0.6977, 0.8942], ["O", 0.0155, 0.9441, 0.7498], ["Be", 0.5641, 0.5574, 0.7753], ["O", 0.6085, 0.512, 0.9037], ["Al", 0.3342, 0.0664, 0.7747], ["Al", 0.4295, 0.4643, 0.8963], ["Al", 0.6387, 0.9858, 0.944], ["O", 0.6283, 0.0933, 0.8571], ["Be", 0.3856, 0.4995, 0.723], ["O", 0.0974, 0.2692, 0.7524], ["O", 0.3609, 0.4667, 0.86], ["O", 0.2377, 0.5254, 0.7097], ["O", 0.4682, 0.833, 0.7628], ["Be", 0.9672, 0.3334, 0.8844], ["Al", 0.9775, 0.834, 0.9435], ["O", 0.001, 0.5181, 0.9621], ["O", 0.9768, 0.3492, 0.7028], ["O", 0.556, 0.4962, 0.8069], ["O", 0.3756, 0.1038, 0.7047], ["Al", 0.3914, 0.4622, 0.8215], ["O", 0.6738, 0.851, 0.6573], ["O", 0.6697, 0.2921, 0.9131], ["O", 0.3062, 0.6838, 0.9608], ["O", 0.8456, 0.5154, 0.7009], ["Be", 0.5124, 0.1511, 0.8568], ["O", 0.1877, 0.5948, 0.7641], ["O", 0.3834, 0.6231, 0.8116], ["Be", 0.3468, 0.2155, 0.7221], ["Be", 0.08, 0.8442, 0.7426], ["Al", 0.1202, 0.4593, 0.6759], ["O", 0.1954, 0.852, 0.6543], ["Be", 0.7893, 0.1873, 0.8458], ["Be", 0.3227, 0.984, 0.8239], ["O", 0.8665, 0.1158, 0.8264], ["Be", 0.6262, 0.2086, 0.7966], ["Be", 0.3744, 0.8837, 0.742], ["Al", 0.9788, 0.2116, 0.9391], ["O", 0.2093, 0.0233, 0.8062], ["Al", 0.6374, 0.6468, 0.934], ["O", 0.96, 0.696, 0.7693], ["Be", 0.6654, 0.7075, 0.7245], ["O", 0.8398, 0.9864, 0.774], ["O", 0.8578, 0.647, 0.6546], ["O", 0.342, 0.1944, 0.962], ["Al", 0.3421, 0.3404, 0.669], ["O", 0.3178, 0.2044, 0.7561], ["O", 0.2736, 0.8121, 0.8151], ["O", 0.3612, 0.8412, 0.7069], ["O", 0.2309, 0.8755, 0.759], ["O", 0.5401, 0.063, 0.9627], ["Be", 0.5924, 0.2235, 0.9432], ["O", 0.8153, 0.1709, 0.657], ["O", 0.6953, 0.1192, 0.7849], ["O", 0.8827, 0.5484, 0.9049], ["O", 0.7482, 0.0402, 0.9113], ["O", 0.1505, 0.3003, 0.9606], ["O", 0.9985, 0.497, 0.654], ["O", 0.5108, 0.6604, 0.7121], ["O", 0.0018, 0.9865, 0.9645], ["O", 0.7016, 0.3473, 0.9649], ["Al", 0.3228, 0.7095, 0.8383], ["O", 0.5211, 0.0458, 0.6556], ["O", 0.906, 0.4109, 0.75], ["Al", 0.3696, 0.6507, 0.773], ["O", 0.4959, 0.9058, 0.9169], ["O", 0.8349, 0.6756, 0.9638], ["O", 0.872, 0.0634, 0.7086], ["O", 0.0893, 0.0649, 0.8535], ["O", 0.0045, 0.5558, 0.8082], ["O", 0.2474, 0.2939, 0.8073], ["O", 0.7753, 0.5596, 0.8482], ["Al", 0.911, 0.7013, 0.6934], ["Be", 0.8032, 0.0776, 0.7947], ["Be", 0.8491, 0.1883, 0.6936], ["O", 0.7658, 0.9092, 0.8673], ["Be", 0.8949, 0.7094, 0.8402], ["O", 0.8818, 0.8258, 0.8175], ["O", 0.8268, 0.1462, 0.9643], ["O", 0.1771, 0.3462, 0.6556], ["Be", 0.6637, 0.1857, 0.6671], ["O", 0.6515, 0.8404, 0.9623], ["Be", 0.1906, 0.1392, 0.8221], ["Al", 0.0811, 0.4278, 0.7401], ["O", 0.4649, 0.1035, 0.8044], ["O", 0.3387, 0.0289, 0.8591], ["O", 0.3078, 0.6424, 0.6573], ["Be", 0.1548, 0.6699, 0.9494], ["Be", 0.1385, 0.2149, 0.8921], ["Be", 0.8356, 0.485, 0.6658], ["O", 0.8108, 0.7963, 0.9206], ["Al", 0.1375, 0.7161, 0.7863], ["Al", 0.2638, 0.9228, 0.6894], ["Al", 0.1565, 0.9539, 0.8708], ["Be", 0.5309, 0.1279, 0.7163], ["Be", 0.8405, 0.3804, 0.7163], ["O", 0.4333, 0.7842, 0.869], ["O", 0.8871, 0.3487, 0.856], ["O", 0.9791, 0.9855, 0.6562], ["Be", 0.5635, 0.0003, 0.769], ["O", 0.1817, 0.6748, 0.9125], ["O", 0.6966, 0.3423, 0.6531], ["O", 0.0862, 0.876, 0.9078], ["O", 0.1629, 0.5551, 0.8517], ["O", 0.3572, 0.3525, 0.7079], ["Al", 0.5993, 0.9464, 0.8811], ["O", 0.6948, 0.2088, 0.7038], ["O", 0.0148, 0.1046, 0.9128], ["Be", 0.2477, 0.2936, 0.7704], ["O", 0.2893, 0.2939, 0.9094], ["O", 0.5735, 0.3165, 0.8545], ["O", 0.8009, 0.7757, 0.7035], ["O", 0.6938, 0.6848, 0.7589], ["Al", 0.7036, 0.439, 0.8833], ["Al", 0.9649, 0.0787, 0.7439], ["Al", 0.3692, 0.7248, 0.9129], ["O", 0.7077, 0.3762, 0.7975], ["Be", 0.6519, 0.4373, 0.8268], ["Al", 0.3881, 0.701, 0.6938], ["O", 0.4592, 0.6238, 0.9151]]}, "structure_after_r2scan": {"lattice_angstrom": [[9.228, 5.328, 0.0], [-9.228, 5.328, 0.0], [0.0, 0.0, 44.324]], "sites_fractional": [["Si", 0.0011, 0.4997, 0.6165], ["Si", 0.1723, 0.8364, 0.6182], ["Si", 0.9959, 0.9951, 0.6196], ["Si", 0.1664, 0.3309, 0.6167], ["Si", 0.3297, 0.6621, 0.6194], ["Si", 0.3321, 0.1658, 0.6172], ["Si", 0.5014, 0.4997, 0.618], ["Si", 0.6662, 0.8344, 0.6204], ["Si", 0.5013, 0.0053, 0.6196], ["Si", 0.6684, 0.3321, 0.6162], ["Si", 0.8385, 0.6645, 0.6181], ["Si", 0.8302, 0.1642, 0.6193], ["C", 0.1676, 0.6664, 0.6041], ["C", 0.3356, 0.0018, 0.6036], ["C", 0.1625, 0.163, 0.6041], ["C", 0.3332, 0.4992, 0.6038], ["C", 0.4974, 0.832, 0.6066], ["C", 0.5016, 0.3333, 0.6036], ["C", 0.6699, 0.6681, 0.6058], ["C", 0.8319, 0.9994, 0.6049], ["C", 0.668, 0.1657, 0.6032], ["C", 0.8349, 0.4992, 0.6028], ["C", 0.0023, 0.8329, 0.6047], ["C", 0.9993, 0.3308, 0.6046], ["Si", 0.1671, 0.6668, 0.5615], ["Si", 0.3341, 0.0005, 0.5615], ["Si", 0.1652, 0.1654, 0.5615], ["Si", 0.3333, 0.5001, 0.5614], ["Si", 0.4993, 0.833, 0.5626], ["Si", 0.5003, 0.3331, 0.5613], ["Si", 0.6675, 0.6672, 0.5622], ["Si", 0.8329, 1.0, 0.5621], ["Si", 0.6667, 0.1659, 0.5613], ["Si", 0.8336, 0.5, 0.5608], ["Si", 0.0004, 0.8334, 0.5618], ["Si", 0.9994, 0.3321, 0.5615], ["C", 0.1667, 0.5, 0.5474], ["C", 0.3333, 0.8333, 0.5474], ["C", 0.1667, 1.0, 0.5474], ["C", 0.3333, 0.3333, 0.5474], ["C", 0.5, 0.6667, 0.5474], ["C", 0.5, 0.1667, 0.5474], ["C", 0.6667, 0.5, 0.5474], ["C", 0.8333, 0.8333, 0.5474], ["C", 0.6667, 1.0, 0.5474], ["C", 0.8333, 0.3333, 0.5474], ["C", 0.0, 0.6667, 0.5474], ["C", 0.0, 0.1667, 0.5474], ["Si", 0.1667, 0.5, 0.5047], ["Si", 0.3333, 0.8333, 0.5047], ["Si", 0.1667, 1.0, 0.5047], ["Si", 0.3333, 0.3333, 0.5047], ["Si", 0.5, 0.6667, 0.5047], ["Si", 0.5, 0.1667, 0.5047], ["Si", 0.6667, 0.5, 0.5047], ["Si", 0.8333, 0.8333, 0.5047], ["Si", 0.6667, 1.0, 0.5047], ["Si", 0.8333, 0.3333, 0.5047], ["Si", 0.0, 0.6667, 0.5047], ["Si", 0.0, 0.1667, 0.5047], ["C", 0.1667, 0.6667, 0.4904], ["C", 0.3333, 0.0, 0.4904], ["C", 0.1667, 0.1667, 0.4904], ["C", 0.3333, 0.5, 0.4904], ["C", 0.5, 0.8333, 0.4904], ["C", 0.5, 0.3333, 0.4904], ["C", 0.6667, 0.6667, 0.4904], ["C", 0.8333, 0.0, 0.4904], ["C", 0.6667, 0.1667, 0.4904], ["C", 0.8333, 0.5, 0.4904], ["C", 0.0, 0.8333, 0.4904], ["C", 0.0, 0.3333, 0.4904], ["Si", 0.1667, 0.6667, 0.4478], ["Si", 0.3333, 0.0, 0.4478], ["Si", 0.1667, 0.1667, 0.4478], ["Si", 0.3333, 0.5, 0.4478], ["Si", 0.5, 0.8333, 0.4478], ["Si", 0.5, 0.3333, 0.4478], ["Si", 0.6667, 0.6667, 0.4478], ["Si", 0.8333, 0.0, 0.4478], ["Si", 0.6667, 0.1667, 0.4478], ["Si", 0.8333, 0.5, 0.4478], ["Si", 0.0, 0.8333, 0.4478], ["Si", 0.0, 0.3333, 0.4478], ["C", 1.0, 0.5, 0.4338], ["C", 0.1667, 0.8333, 0.4338], ["C", 0.0, 0.0, 0.4338], ["C", 0.1667, 0.3333, 0.4338], ["C", 0.3333, 0.6667, 0.4338], ["C", 0.3333, 0.1667, 0.4338], ["C", 0.5, 0.5, 0.4338], ["C", 0.6667, 0.8333, 0.4338], ["C", 0.5, 1.0, 0.4338], ["C", 0.6667, 0.3333, 0.4338], ["C", 0.8333, 0.6667, 0.4338], ["C", 0.8333, 0.1667, 0.4338], ["Si", 1.0, 0.5, 0.391], ["Si", 0.1667, 0.8333, 0.391], ["Si", 0.0, 0.0, 0.391], ["Si", 0.1667, 0.3333, 0.391], ["Si", 0.3333, 0.6667, 0.391], ["Si", 0.3333, 0.1667, 0.391], ["Si", 0.5, 0.5, 0.391], ["Si", 0.6667, 0.8333, 0.391], ["Si", 0.5, 1.0, 0.391], ["Si", 0.6667, 0.3333, 0.391], ["Si", 0.8333, 0.6667, 0.391], ["Si", 0.8333, 0.1667, 0.391], ["C", 0.1667, 0.6667, 0.3768], ["C", 0.3333, 0.0, 0.3768], ["C", 0.1667, 0.1667, 0.3768], ["C", 0.3333, 0.5, 0.3768], ["C", 0.5, 0.8333, 0.3768], ["C", 0.5, 0.3333, 0.3768], ["C", 0.6667, 0.6667, 0.3768], ["C", 0.8333, 0.0, 0.3768], ["C", 0.6667, 0.1667, 0.3768], ["C", 0.8333, 0.5, 0.3768], ["C", 0.0, 0.8333, 0.3768], ["C", 0.0, 0.3333, 0.3768], ["H", 0.1667, 0.6667, 0.3527], ["H", 0.3333, 0.0, 0.3527], ["H", 0.1667, 0.1667, 0.3527], ["H", 0.3333, 0.5, 0.3527], ["H", 0.5, 0.8333, 0.3527], ["H", 0.5, 0.3333, 0.3527], ["H", 0.6667, 0.6667, 0.3527], ["H", 0.8333, 0.0, 0.3527], ["H", 0.6667, 0.1667, 0.3527], ["H", 0.8333, 0.5, 0.3527], ["H", 0.0, 0.8333, 0.3527], ["H", 0.0, 0.3333, 0.3527], ["Si", 0.9967, 0.5009, 0.0001], ["Si", 0.1591, 0.8291, 0.9997], ["Si", 0.9991, 0.9956, 0.001], ["Si", 0.1637, 0.3278, 0.999], ["Si", 0.329, 0.6688, 0.9986], ["Si", 0.3338, 0.1708, 0.9991], ["Si", 0.5055, 0.5031, 0.9988], ["Si", 0.6628, 0.8333, 0.9998], ["Si", 0.5026, 0.0106, 0.9995], ["Si", 0.6726, 0.3372, 0.0018], ["Si", 0.8315, 0.6671, 0.0007], ["Si", 0.8308, 0.1616, 0.0016], ["C", 0.1645, 0.6656, 0.0143], ["C", 0.3306, 0.0003, 0.0121], ["C", 0.1659, 0.1659, 0.0144], ["C", 0.3323, 0.4998, 0.0114], ["C", 0.4966, 0.8369, 0.0129], ["C", 0.5023, 0.3347, 0.0139], ["C", 0.6659, 0.6692, 0.0144], ["C", 0.8319, 0.9971, 0.0147], ["C", 0.6685, 0.1685, 0.0154], ["C", 0.8344, 0.5027, 0.0152], ["C", 0.9984, 0.8314, 0.0155], ["C", 0.999, 0.3328, 0.0129], ["Si", 0.1661, 0.6664, 0.0567], ["Si", 0.3326, 0.9998, 0.056], ["Si", 0.1667, 0.1666, 0.0567], ["Si", 0.333, 0.4998, 0.0557], ["Si", 0.499, 0.834, 0.0562], ["Si", 0.5004, 0.3337, 0.0565], ["Si", 0.6667, 0.6673, 0.0567], ["Si", 0.8329, 0.9988, 0.057], ["Si", 0.6668, 0.1666, 0.0574], ["Si", 0.8337, 0.5008, 0.0573], ["Si", 0.9996, 0.8327, 0.0573], ["Si", 0.0001, 0.3333, 0.0565], ["C", 0.1667, 0.5, 0.0709], ["C", 0.3333, 0.8333, 0.0709], ["C", 0.1667, 1.0, 0.0709], ["C", 0.3333, 0.3333, 0.0709], ["C", 0.5, 0.6667, 0.0709], ["C", 0.5, 0.1667, 0.0709], ["C", 0.6667, 0.5, 0.0709], ["C", 0.8333, 0.8333, 0.0709], ["C", 0.6667, 1.0, 0.0709], ["C", 0.8333, 0.3333, 0.0709], ["C", 0.0, 0.6667, 0.0709], ["C", 0.0, 0.1667, 0.0709], ["Si", 0.1667, 0.5, 0.1136], ["Si", 0.3333, 0.8333, 0.1136], ["Si", 0.1667, 1.0, 0.1136], ["Si", 0.3333, 0.3333, 0.1136], ["Si", 0.5, 0.6667, 0.1136], ["Si", 0.5, 0.1667, 0.1136], ["Si", 0.6667, 0.5, 0.1136], ["Si", 0.8333, 0.8333, 0.1136], ["Si", 0.6667, 1.0, 0.1136], ["Si", 0.8333, 0.3333, 0.1136], ["Si", 0.0, 0.6667, 0.1136], ["Si", 0.0, 0.1667, 0.1136], ["C", 0.1667, 0.6667, 0.1278], ["C", 0.3333, 0.0, 0.1278], ["C", 0.1667, 0.1667, 0.1278], ["C", 0.3333, 0.5, 0.1278], ["C", 0.5, 0.8333, 0.1278], ["C", 0.5, 0.3333, 0.1278], ["C", 0.6667, 0.6667, 0.1278], ["C", 0.8333, 0.0, 0.1278], ["C", 0.6667, 0.1667, 0.1278], ["C", 0.8333, 0.5, 0.1278], ["C", 0.0, 0.8333, 0.1278], ["C", 0.0, 0.3333, 0.1278], ["Si", 0.1667, 0.6667, 0.1704], ["Si", 0.3333, 0.0, 0.1704], ["Si", 0.1667, 0.1667, 0.1704], ["Si", 0.3333, 0.5, 0.1704], ["Si", 0.5, 0.8333, 0.1704], ["Si", 0.5, 0.3333, 0.1704], ["Si", 0.6667, 0.6667, 0.1704], ["Si", 0.8333, 0.0, 0.1704], ["Si", 0.6667, 0.1667, 0.1704], ["Si", 0.8333, 0.5, 0.1704], ["Si", 0.0, 0.8333, 0.1704], ["Si", 0.0, 0.3333, 0.1704], ["C", 1.0, 0.5, 0.1845], ["C", 0.1667, 0.8333, 0.1845], ["C", 0.0, 0.0, 0.1845], ["C", 0.1667, 0.3333, 0.1845], ["C", 0.3333, 0.6667, 0.1845], ["C", 0.3333, 0.1667, 0.1845], ["C", 0.5, 0.5, 0.1845], ["C", 0.6667, 0.8333, 0.1845], ["C", 0.5, 1.0, 0.1845], ["C", 0.6667, 0.3333, 0.1845], ["C", 0.8333, 0.6667, 0.1845], ["C", 0.8333, 0.1667, 0.1845], ["Si", 1.0, 0.5, 0.2272], ["Si", 0.1667, 0.8333, 0.2272], ["Si", 0.0, 0.0, 0.2272], ["Si", 0.1667, 0.3333, 0.2272], ["Si", 0.3333, 0.6667, 0.2272], ["Si", 0.3333, 0.1667, 0.2272], ["Si", 0.5, 0.5, 0.2272], ["Si", 0.6667, 0.8333, 0.2272], ["Si", 0.5, 1.0, 0.2272], ["Si", 0.6667, 0.3333, 0.2272], ["Si", 0.8333, 0.6667, 0.2272], ["Si", 0.8333, 0.1667, 0.2272], ["C", 0.1667, 0.6667, 0.2414], ["C", 0.3333, 0.0, 0.2414], ["C", 0.1667, 0.1667, 0.2414], ["C", 0.3333, 0.5, 0.2414], ["C", 0.5, 0.8333, 0.2414], ["C", 0.5, 0.3333, 0.2414], ["C", 0.6667, 0.6667, 0.2414], ["C", 0.8333, 0.0, 0.2414], ["C", 0.6667, 0.1667, 0.2414], ["C", 0.8333, 0.5, 0.2414], ["C", 0.0, 0.8333, 0.2414], ["C", 0.0, 0.3333, 0.2414], ["H", 0.1667, 0.6667, 0.2656], ["H", 0.3333, 0.0, 0.2656], ["H", 0.1667, 0.1667, 0.2656], ["H", 0.3333, 0.5, 0.2656], ["H", 0.5, 0.8333, 0.2656], ["H", 0.5, 0.3333, 0.2656], ["H", 0.6667, 0.6667, 0.2656], ["H", 0.8333, 0.0, 0.2656], ["H", 0.6667, 0.1667, 0.2656], ["H", 0.8333, 0.5, 0.2656], ["H", 0.0, 0.8333, 0.2656], ["H", 0.0, 0.3333, 0.2656], ["O", 0.3945, 0.4864, 0.7596], ["O", 0.0814, 0.8044, 0.7074], ["Al", 0.8415, 0.4031, 0.934], ["O", 0.089, 0.2969, 0.8756], ["Be", 0.0043, 0.4688, 0.8382], ["Al", 0.8916, 0.9604, 0.8387], ["O", 0.9451, 0.3257, 0.9188], ["O", 0.4847, 0.4878, 0.6543], ["O", 0.0384, 0.7521, 0.8576], ["O", 0.1258, 0.7986, 0.9629], ["Al", 0.8257, 0.9151, 0.68], ["Al", 0.8419, 0.9459, 0.903], ["Al", 0.8647, 0.8044, 0.7763], ["O", 0.3228, 0.1783, 0.6533], ["O", 0.5272, 0.5148, 0.9628], ["Al", 0.8631, 0.4754, 0.7806], ["O", 0.4817, 0.0413, 0.7478], ["Be", 0.2673, 0.255, 0.9447], ["Be", 0.2032, 0.4339, 0.8626], ["Al", 0.0428, 0.6834, 0.8944], ["O", 0.0096, 0.9272, 0.7498], ["Be", 0.558, 0.5399, 0.7752], ["O", 0.6054, 0.501, 0.9036], ["Al", 0.3271, 0.0478, 0.7744], ["Al", 0.4265, 0.4539, 0.8961], ["Al", 0.6305, 0.9747, 0.9428], ["O", 0.6259, 0.0844, 0.8575], ["Be", 0.3814, 0.4842, 0.7228], ["O", 0.0906, 0.252, 0.7523], ["O", 0.3566, 0.4502, 0.8599], ["O", 0.2346, 0.5109, 0.7092], ["O", 0.4601, 0.8128, 0.7625], ["Be", 0.964, 0.3209, 0.8846], ["Al", 0.9748, 0.8285, 0.9435], ["O", 0.9965, 0.5111, 0.9625], ["O", 0.9729, 0.3379, 0.7026], ["O", 0.5492, 0.4782, 0.8068], ["O", 0.3705, 0.0879, 0.7048], ["Al", 0.3835, 0.4425, 0.8212], ["O", 0.6704, 0.8434, 0.6573], ["O", 0.665, 0.28, 0.9133], ["O", 0.3016, 0.6763, 0.9618], ["O", 0.8408, 0.5039, 0.7009], ["Be", 0.5056, 0.1352, 0.857], ["O", 0.1794, 0.5767, 0.763], ["O", 0.367, 0.5965, 0.8105], ["Be", 0.3415, 0.1997, 0.7216], ["Be", 0.0783, 0.8329, 0.7419], ["Al", 0.1165, 0.4497, 0.6756], ["O", 0.1919, 0.8442, 0.6541], ["Be", 0.7851, 0.1738, 0.8457], ["Be", 0.3146, 0.9641, 0.8235], ["O", 0.8601, 0.1002, 0.8263], ["Be", 0.6174, 0.1872, 0.7964], ["Be", 0.3674, 0.8649, 0.7417], ["Al", 0.9761, 0.2038, 0.9398], ["O", 0.2018, 0.0039, 0.8057], ["Al", 0.6383, 0.6336, 0.9339], ["O", 0.9512, 0.6764, 0.7703], ["Be", 0.6607, 0.6941, 0.7246], ["O", 0.8341, 0.9688, 0.774], ["O", 0.8546, 0.6391, 0.6547], ["O", 0.3409, 0.189, 0.9626], ["Al", 0.3397, 0.3331, 0.6689], ["O", 0.3107, 0.1856, 0.7556], ["O", 0.2632, 0.793, 0.8145], ["O", 0.3555, 0.8253, 0.7066], ["O", 0.2241, 0.8577, 0.7585], ["O", 0.5348, 0.0527, 0.9622], ["Be", 0.5878, 0.2143, 0.9435], ["O", 0.8125, 0.1641, 0.6569], ["O", 0.6873, 0.0989, 0.7848], ["O", 0.8774, 0.5356, 0.905], ["O", 0.7411, 0.0292, 0.9108], ["O", 0.1484, 0.295, 0.9611], ["O", 0.996, 0.4903, 0.6542], ["O", 0.5066, 0.6462, 0.7122], ["O", 0.9999, 0.981, 0.9647], ["O", 0.6973, 0.3398, 0.965], ["Al", 0.32, 0.6947, 0.8371], ["O", 0.5187, 0.038, 0.6557], ["O", 0.8973, 0.3924, 0.75], ["Al", 0.3602, 0.6296, 0.7722], ["O", 0.4869, 0.8841, 0.9159], ["O", 0.8326, 0.6701, 0.9639], ["O", 0.8668, 0.0515, 0.7086], ["O", 0.0823, 0.0467, 0.8527], ["O", 0.9998, 0.5333, 0.8079], ["O", 0.241, 0.2738, 0.807], ["O", 0.7695, 0.5416, 0.8479], ["Al", 0.9052, 0.6897, 0.6934], ["Be", 0.7981, 0.0613, 0.7945], ["Be", 0.8471, 0.1773, 0.693], ["O", 0.7645, 0.8969, 0.8674], ["Be", 0.8886, 0.6923, 0.8398], ["O", 0.8741, 0.808, 0.8175], ["O", 0.8242, 0.142, 0.9643], ["O", 0.1745, 0.3384, 0.6555], ["Be", 0.6609, 0.1777, 0.6669], ["O", 0.6452, 0.836, 0.9629], ["Be", 0.1837, 0.1193, 0.8217], ["Al", 0.0728, 0.4098, 0.7398], ["O", 0.4566, 0.0836, 0.8041], ["O", 0.3315, 0.0121, 0.8588], ["O", 0.3038, 0.6343, 0.6571], ["Be", 0.1434, 0.6612, 0.9505], ["Be", 0.1365, 0.2074, 0.8935], ["Be", 0.833, 0.4764, 0.6657], ["O", 0.8061, 0.7893, 0.9211], ["Al", 0.1288, 0.6961, 0.7859], ["Al", 0.2598, 0.9085, 0.6891], ["Al", 0.1493, 0.9375, 0.8702], ["Be", 0.5257, 0.1113, 0.7162], ["Be", 0.8335, 0.3672, 0.7163], ["O", 0.4513, 0.7803, 0.8626], ["O", 0.8846, 0.3349, 0.8563], ["O", 0.976, 0.9778, 0.6562], ["Be", 0.5574, 0.9792, 0.7685], ["O", 0.1761, 0.6633, 0.9143], ["O", 0.6939, 0.3352, 0.6532], ["O", 0.08, 0.8628, 0.9078], ["O", 0.1604, 0.5443, 0.8527], ["O", 0.3543, 0.3382, 0.7077], ["Al", 0.5932, 0.9293, 0.8797], ["O", 0.6896, 0.1976, 0.7038], ["O", 0.0105, 0.0961, 0.9134], ["Be", 0.2401, 0.2737, 0.7702], ["O", 0.2867, 0.285, 0.9103], ["O", 0.5637, 0.3008, 0.855], ["O", 0.7963, 0.7652, 0.7036], ["O", 0.6883, 0.6674, 0.7588], ["Al", 0.6981, 0.4248, 0.8829], ["Al", 0.9579, 0.0612, 0.7439], ["Al", 0.3591, 0.7045, 0.9215], ["O", 0.6999, 0.3547, 0.7982], ["Be", 0.6437, 0.4185, 0.8269], ["Al", 0.3848, 0.6866, 0.6934], ["O", 0.4509, 0.6084, 0.916]]}, "definitions": "The barrier for holes is the channel's valence edge less the insulator's, and that for electrons is the insulator's conduction edge less the channel's. By our own rule, the glass's valence edge passes over one filled level for every 20 anions, which in oxides usually puts it 0.2 to 0.7 eV under the highest, and with nitrogen can put it further. Its conduction edge passes over up to as many empty levels that are spread over fewer than ten atoms.", "run_times": ["r²SCAN and HSE06 on the channel's crystal (8 atoms): 8 s on 16 vCPUs (Intel Xeon).", "melt, quench and vibrations of the glass with PET-MAD, 6 runs (135 atoms): 2,128 to 3,064 s each on 4 vCPUs (AMD EPYC).", "r²SCAN relaxation of the glass in the DFT code, 6 runs (135 atoms): 170 to 282 s each on 16 vCPUs (AMD EPYC, Intel Xeon).", "levels of the glass in the DFT code, once with HSE06 and twice with dielectric-dependent PBE0, 6 runs (135 atoms): 142 to 281 s each on 16 vCPUs (AMD EPYC, Intel Xeon).", "melt and quench of the insulator on the channel with PET-MAD, 10 runs (306 atoms): 1,136 to 3,053 s each on 16 vCPUs (AMD EPYC, Intel Xeon).", "r²SCAN relaxation of the stack in the DFT code, 10 runs (402 atoms): 158 to 465 s each on 16 vCPUs (Intel Xeon)."]}